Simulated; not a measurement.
{"formula": "NaPaBrCl4", "space_group": "C2/m", "property": "effective masses", "method": {"name": "r²SCAN+rVV10 without spin–orbit coupling or phonons, as the bare bands' conductivity masses, averaged over each edge's carriers at 300 K", "program": "The DFT code and BoltzTraP2 26.3.1"}, "notes": ["A carrier's mass is the harmonic mean over directions.", "The distance to the next band is the least at one k-point, among the states within 0.1 eV of the edge.", "The moments are held in their order, which a real crystal may have lost at 300 K. Another order, even of nearly the same energy, can halve or double a heavy mass.", "Values are capped at 50 mₑ. A heavier mass is only rough, and the interpolation's noise can make it far too light.", "In reality an actinide's 5f bands are much changed by spin–orbit coupling and by correlation, which are left out, so the figures for any edge that is made of them are only a rough guide.", "The remaining notes are on the crystal's structure and ground state.", "Few compounds of Pa have been made, so a missing competing phase is likelier than usual.", "A partly filled 5f shell has several states in r²SCAN, and a calculation can end in one that is up to 0.1 eV per atom above the lowest, with another gap and another ranking of the magnetic orders.", "r²SCAN puts the filled 5f levels of protactinium too high and the empty ones too low, so the real gap may be much wider than r²SCAN's, as it was by 1.5 to 2 eV in our tests of three dioxides.", "With spin–orbit coupling a gap in r²SCAN+rVV10 is usually too narrow, so it needn't be nearer the real one than the gap without.", "r²SCAN+rVV10 can choose the wrong magnetic order, or give one to a crystal that really has none."], "caution": "Some of these results are doubtful; see the notes after them.", "structure": {"cell": {"a": 12.119, "b": 8.846, "c": 9.034, "beta": 106.12}, "sites": [["Na", "4i", 0.118, 0, 0.3803], ["Pa", "4i", 0.3473, 0, 0.801], ["Br", "4i", 0.4046, 0, 0.1352], ["Cl", "4i", 0.1189, 0, 0.6947], ["Cl", "4i", 0.3512, 0, 0.5157], ["Cl", "8j", 0.1449, 0.2072, 0.1734]], "relaxed_in": "r²SCAN+rVV10", "starting_structure": "a calculated one from the Alexandria database"}, "values": {"electron_mass_mₑ": "over 50", "electron_masses_by_direction_mₑ": {"at 18° from a": "over 50", "along b": "over 50", "at 18° from the normal to the ab plane": "over 50"}, "electron_density_of_states_mass_mₑ": 18, "effective_density_of_conduction_states_at_300_K_per_cm3": 1.9e+21, "conduction_bottom_at": "Γ", "distance_to_the_next_conduction_band_of_its_spin_eV": 0.12, "hole_mass_mₑ": "over 50", "hole_masses_by_direction_mₑ": {"at 6° from the normal to the bc plane": "over 50", "along b": "over 50", "at 6° from c": "over 50"}, "hole_density_of_states_mass_mₑ": 28, "effective_density_of_valence_states_at_300_K_per_cm3": 3.7e+21, "valence_top_at": "Γ", "distance_to_the_next_valence_band_of_its_spin_eV": 2.65}, "ground_state": {"method": "r²SCAN+rVV10", "program": "dft", "energy_above_hull_meV_per_atom": 78, "magnetic_order": "antiferromagnetic", "kind_of_order_is_decided_in_this_method": false}, "notes_on_the_results": {"notes": ["Electrons, whose edge lies at Γ: 72 mₑ at 18° from a, 110 along b and 150 at 18° from the normal to the ab plane, with a harmonic mean of 100. Their density-of-states mass, with all bands and valleys, is 17.9 mₑ. At the edge's own wavevector, the next band of its spin lies 0.27 eV higher. Among the states within 0.1 eV of the edge, that vertical distance falls to about 0.12 eV.", "Holes, whose edge lies at Γ: 4900 mₑ at 6° from the normal to the bc plane, 5200 along b and 13000 at 6° from c, with a harmonic mean of 6400. Their density-of-states mass, with all bands and valleys, is 28.1 mₑ. At the edge's own wavevector, the next band of its spin lies 2.65 eV lower. Among the states within 0.1 eV of the edge, that vertical distance is no smaller.", "The gap of these bands, 1.06 eV, is well under HSE06's, 3.05, so their edges may be other states than the real ones, or have other shapes.", "The remaining notes are on the crystal's structure and ground state.", "The crystal's relaxation moved far from the starting structure.", "The ground state's moments on protactinium are the spins alone, without the orbital moments that spin–orbit coupling brings. The real moments on protactinium, and their order, may be quite different, or they may vanish.", "The magnetic order is undecided, since the lowest states are too close to rank with confidence.", "The gap depends on the order: in r²SCAN+rVV10 and on the same k-points, another state, with a net moment of 1.0 μB per formula unit, has a gap that is 0.20 eV narrower."], "on_the_method": {"known_error": "We have no test on magnets or on bands as narrow as its electrons' and holes', whose masses depend strongly on the functional, and whose real carriers often hop as small polarons."}}, "run_times": {"this_property": ["r²SCAN+rVV10 single point with band energies, 4 runs (14 atoms, 84 k-points, spin-polarised): from 32 s (bands at 20 k-points) to 2.8 min (bands at 320 k-points) on 16 vCPUs, summing to 6.1 min.", "BoltzTraP2, band interpolation and Boltzmann transport (14 atoms, 8 bands, 44 irreducible k-points): 5 s on 4 vCPUs (AMD EPYC).", "Together these used 98 vCPU-minutes."]}}